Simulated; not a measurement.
{"formula": "La6SiAs2S3", "space_group": "C2/m", "property": "optical response and colour of a metal", "method": {"name": "r²SCAN+rVV10", "program": "dft", "known_error": "In our tests on 21 metals, its reflectance near 633 nm missed the measured one by 4 percentage points in the median, but by 19 to 28 in copper, TiN and AuAl₂, and in an earlier test by 38 in VN."}, "notes": ["The spectrum is that of independent particles, without local fields or spin–orbit coupling. The free electrons' damping isn't calculated, but taken as 0.1 eV. The transitions between bands are smeared by 0.1 eV, and their lifetimes, which would smooth peaks and dips, are left out.", "A reflectance is a flat surface's at normal incidence, and the colour is that of its mirror reflection in daylight. They and ε are means over polarisations. The film is free-standing and has that mean ε, and the sunlight is AM1.5G. The sphere is far smaller than the wavelength, and a value for a range is a mean over photon energy. The dip is the lowest clear local minimum from 390 to 750 nm, and its place is only rough.", "r²SCAN+rVV10 misplaces the f levels of La, so the transitions from or to them are unreliable.", "The lowest plasmon is taken as the first energy at which ε₁ rises through zero with an ε₂ under 2, or under 5 if that zero is sharp. The strongest peak of energy loss can lie far higher. Over 8 eV ε₁ often grazes zero, so the plasmon can be many eV wide, and another zero could have counted. Its energy hasn't been tested against measurement."], "values": {"unscreened_plasma_energy_of_free_electrons_eV": 3.58, "least_unscreened_plasma_energy_over_polarisations_eV": 3.49, "polarisation_of_plasmon_and_onset": "none, as they are those of the mean ε", "lowest_plasmon_eV": 11.94, "interband_onset_eV": null, "reflectance_percent": {"450 nm": 29, "550 nm": 26, "633 nm": 23, "650 nm": 23}, "permittivity_at_633_nm": {"ε1": 5.3, "ε2": 4.5}, "dip_in_reflectance": {"wavelength_nm": 670, "reflectance_percent": 23}, "interband_ε2": {"0.5 eV": 2.8, "0.75 eV": 2.0, "1 eV": 2.4, "1.25 eV": 4.6, "1.5 eV": 5.1, "2 eV": 4.3, "3 eV": 7.3, "5 eV": 7.0}, "colour_CIELAB": {"L*": 58, "a*": -2, "b*": -5, "C*": 6}, "sunlight_absorbed_by_an_opaque_piece_percent": 66, "daylight_through_a_10_nm_film_percent": 58, "width_of_hyperbolic_range_eV": 0.0, "absorption_of_a_small_sphere_in_water_um2_per_um3": {"400 to 700 nm": 12, "700 to 1350 nm": 14}, "mean_interband_ε2_from_800_to_2500_nm": 3.3}, "structure": {"cell": {"a": 18.586, "b": 4.284, "c": 8.525, "beta": 102.66}, "sites": [["La", "4i", 0.1654, 0, 0.0812], ["La", "4i", 0.1661, 0, 0.584], ["La", "4i", 0.4995, 0, 0.2479], ["Si", "2a", 0, 0, 0], ["As", "4i", 0.3324, 0, 0.6648], ["S", "2c", 0, 0, 0.5], ["S", "4i", 0.3325, 0, 0.1678]], "relaxed_in": "r²SCAN+rVV10", "starting_structure": "a calculated one from the Alexandria database"}, "ground_state": {"method": "r²SCAN+rVV10", "program": "dft", "energy_above_hull_meV_per_atom": 16, "magnetic_order": "none"}, "notes_on_the_results": {"notes": ["The free electrons' plasma energy is 3.58 eV (3.6 at 15° from a, 3.6 along b and 3.5 at 28° from c). The mean ε₁ first rises through zero at 1.08 eV, but with an ε₂ of 3.9 that is too damped to count as a plasmon. With such a loss a zero counts only if its width is under a fifth of its energy, and this one's width is 0.32 eV. The lowest zero that is sharp, or has little loss, is the plasmon at 11.94 eV.", "Up to 8 eV, the mean ε₂ of the transitions between bands has local peaks of 7.3 at 3.0 eV and 8.1 at 6.0 eV. It is already over 1 at 0.3 eV, the lowest energy that is looked at, so no onset is given. A clear window, in which it stays under 1 just above the plasmon, is looked for only where the plasmon lies under 5 eV.", "Between 0.5 and 5 eV, a small sphere of it in water absorbs with its most prominent peak at 0.97 eV, where its cross-section for each volume is 29 μm² per μm³ and ε is −3.6 + 2.7i for the polarisation that absorbs most. By 5 eV that cross-section has risen further, to 40. The sphere's plasmon needs ε₁ near −3.5 and a small ε₂.", "From 7.06 eV to 7.26 eV, ε₁ is negative for one polarisation and positive for another. But to count as hyperbolic it has to be larger in size than ε₂ in both, and no such range is 0.05 eV wide. Within that stretch it comes nearest at 7.14 eV, where ε is −0.71 + 8.0i along b and 0.67 + 7.7i at 33° from a."]}, "run_times": {"this_property": ["r²SCAN+rVV10 single point with independent-particle optics (12 atoms, 200 k-points, 100-point k-mesh for the optics, 223 bands, k·p interpolation between the k-points): 2.7 min on 16 vCPUs (AMD EPYC)."]}}